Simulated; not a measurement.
{"formula": "BaAgIn2", "space_group": "R3m", "property": "optical response and colour of a metal", "method": {"name": "r²SCAN", "program": "dft", "known_error": "In our tests on 21 metals, its reflectance near 633 nm missed the measured one by 4 percentage points in the median, but by 19 to 28 in copper, TiN and AuAl₂, and in an earlier test by 38 in VN."}, "notes": ["The spectrum is that of independent particles, without local fields or spin–orbit coupling. The free electrons' damping isn't calculated, but taken as 0.1 eV. The transitions between bands are smeared by 0.1 eV, and their lifetimes, which would smooth peaks and dips, are left out.", "A reflectance is a flat surface's at normal incidence, and the colour is that of its mirror reflection in daylight. They and ε are means over polarisations. The film is free-standing and has that mean ε, and the sunlight is AM1.5G. The sphere is far smaller than the wavelength, and a value for a range is a mean over photon energy. The dip is the lowest clear local minimum from 390 to 750 nm, and its place is only rough.", "r²SCAN puts the filled d bands of Ag too high, so any transitions from them begin too low, in a true metal by some tenths of an eV.", "The lowest plasmon is taken as the first energy at which ε₁ rises through zero with an ε₂ under 2, or under 5 if that zero is sharp. The strongest peak of energy loss can lie far higher. Over 8 eV ε₁ often grazes zero, so the plasmon can be many eV wide, and another zero could have counted. Its energy hasn't been tested against measurement."], "structure": {"cell": {"a": 4.801, "c": 18.738}, "sites": [["Ba", "3a", 0, 0, 0], ["Ag", "3a", 0, 0, 0.1862], ["In", "3a", 0, 0, 0.5374], ["In", "3a", 0, 0, 0.7914]], "relaxed_in": "r²SCAN", "starting_structure": "a calculated one from the Alexandria database"}, "values": {"unscreened_plasma_energy_of_free_electrons_eV": 4.29, "least_unscreened_plasma_energy_over_polarisations_eV": 3.16, "polarisation_of_plasmon_and_onset": "across c", "lowest_plasmon_eV": 9.28, "interband_onset_eV": null, "reflectance_percent": {"450 nm": 48, "550 nm": 43, "633 nm": 50, "650 nm": 49}, "permittivity_at_633_nm": {"ε1": -3.2, "ε2": 12}, "dip_in_reflectance": {"wavelength_nm": 550, "reflectance_percent": 43}, "interband_ε2": {"0.5 eV": 18, "0.75 eV": 24, "1 eV": 20, "1.25 eV": 22, "1.5 eV": 20, "2 eV": 11, "3 eV": 15, "5 eV": 3.7}, "plasmonic_quality_−ε1/ε2_at_633_nm": 0.27, "colour_CIELAB": {"L*": 73, "a*": 6, "b*": -3, "C*": 7}, "sunlight_absorbed_by_an_opaque_piece_percent": 46, "daylight_through_a_10_nm_film_percent": 38, "width_of_hyperbolic_range_eV": 0.0, "absorption_of_a_small_sphere_in_water_um2_per_um3": {"400 to 700 nm": 17, "700 to 1350 nm": 7.6}, "mean_interband_ε2_from_800_to_2500_nm": 21}, "ground_state": {"method": "r²SCAN", "program": "dft", "energy_above_hull_meV_per_atom": 84, "magnetic_order": "none"}, "notes_on_the_results": {"notes": ["The free electrons' plasma energy is 4.29 eV (4.8 across c and 3.2 along c). The plasmon is given for light polarised across c, where the crystal conducts best. That polarisation's ε₁ first rises through zero at 2.35 eV, but with an ε₂ of 12 that is too damped to count as a plasmon. The lowest zero that is sharp, or has little loss, is the plasmon at 9.28 eV.", "Up to 8 eV, the mean ε₂ of the transitions between bands has a local peak of 15 at 2.9 eV. For light polarised across c, the ε₂ of the transitions between bands is already over 1 at 0.3 eV, the lowest energy that is looked at, so no onset is given. A clear window, in which it stays under 1 just above the plasmon, is looked for only where the plasmon lies under 5 eV.", "At 633 nm, by axis, ε is −7.3 + 15i across c and 5.0 + 6.2i along c. Depending on the polarisation, it reflects 61% across c and 28% along c, a contrast of 33 points.", "Between 0.5 and 5 eV, a small sphere of it in water absorbs with its most prominent peak at 1.68 eV, where its cross-section for each volume is 15 μm² per μm³ and ε is −1.4 + 6.5i for the polarisation that absorbs most. By 5 eV that cross-section has risen further, to 133. The sphere's plasmon needs ε₁ near −3.5 and a small ε₂.", "From 2.69 eV to 3.43 eV, ε₁ is negative for one polarisation and positive for another, and that is the widest of several such stretches. But to count as hyperbolic it has to be larger in size than ε₂ in both, and no such range is 0.05 eV wide. Within that stretch it comes nearest at 3.04 eV, where ε is −6.7 + 17i across c and 3.3 + 11i along c.", "The remaining notes are on the crystal's structure and ground state.", "Another structure of this formula, one from Alexandria in space group P2_1/m, lies 36 meV per atom below the crystal."]}, "run_times": {"this_property": ["r²SCAN single point with independent-particle optics (4 atoms, 675 k-points, 68 bands, k·p interpolation between the k-points): 50 s on 4 vCPUs (Intel Xeon)."]}}